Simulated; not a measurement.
{"material": "amorphous Ta₆₂B₂₆N₆Nb₆", "nominal_atomic_percent": {"B": 26.0, "N": 6.0, "Nb": 6.0, "Ta": 62.0}, "how_its_cells_were_made": "The learned potential PET-MAD-S 1.6 cooled 6 melts of about 100 atoms (starting temperature 4500 K) at 120 K/ps, with its pressure corrected to DFT's, to 45% of their starting temperature, and then to 300 K in a few ps. VASP, in r²SCAN at one k-point, without spin, then relaxed each glass's atoms and volume at 0 K. Springs keep nitrogen atoms from pairing while a cell is hot, so a real melt might lose that nitrogen as gas. So fast a quench leaves more disorder than a real glass has, and the composition may really crystallise or unmix.", "cell": "Number 2 of 6. One cell's values scatter about the glass's.", "atoms_in_the_cell": {"B": 26, "N": 6, "Nb": 6, "Ta": 62}, "structure": {"method": "A learned potential's quench, relaxed in r²SCAN by VASP.", "cubic_cell_side_angstrom": 11.288, "positions_angstrom": {"B": [[6.07, 8.04, 6.85], [1.86, 2.58, 3.28], [0.68, 5.56, 6.01], [5.27, 2.05, 7.69], [8.79, 1.02, 10.43], [8.71, 6.59, 0.79], [6.09, 8.53, 2.86], [2.54, 9.08, 3.18], [9.47, 5.71, 8.63], [10.24, 0.03, 10.97], [0.2, 0.29, 5.38], [1.08, 4.13, 10.87], [8.19, 5.03, 0.95], [7.8, 5.11, 7.85], [0.33, 4.6, 1.22], [11.0, 0.38, 1.39], [9.44, 3.41, 4.6], [7.15, 4.2, 1.99], [2.11, 7.93, 8.92], [9.6, 9.19, 8.5], [4.27, 5.6, 0.67], [5.3, 5.33, 10.59], [7.63, 7.89, 11.16], [0.7, 3.21, 2.15], [0.7, 8.83, 3.08], [6.35, 6.94, 3.55]], "N": [[4.41, 1.5, 1.03], [3.52, 5.78, 3.73], [5.83, 2.95, 4.6], [3.07, 10.43, 6.25], [8.78, 0.61, 3.65], [6.59, 10.51, 5.23]], "Nb": [[2.65, 6.05, 7.5], [7.57, 3.3, 6.14], [3.94, 1.4, 9.94], [0.09, 2.79, 6.2], [2.58, 4.3, 5.03], [4.2, 1.95, 3.27]], "Ta": [[8.29, 7.52, 7.66], [1.5, 11.15, 2.88], [10.91, 6.75, 1.94], [10.81, 1.75, 3.53], [4.53, 11.19, 7.6], [3.64, 8.6, 7.37], [1.43, 9.54, 5.28], [7.17, 1.11, 8.6], [5.18, 3.46, 0.85], [1.75, 7.0, 4.19], [8.38, 8.5, 2.01], [7.54, 2.33, 3.41], [6.36, 6.45, 1.23], [1.13, 2.3, 9.35], [5.86, 1.09, 5.55], [10.74, 2.3, 0.16], [7.85, 2.99, 0.04], [2.54, 4.86, 2.04], [3.53, 9.92, 9.96], [7.42, 8.61, 4.84], [10.23, 7.54, 4.75], [0.06, 7.4, 7.58], [6.3, 0.71, 0.06], [10.1, 4.94, 10.86], [5.94, 9.31, 0.63], [1.64, 0.02, 7.75], [4.07, 7.34, 2.41], [5.47, 6.19, 8.16], [10.79, 9.48, 1.03], [6.04, 3.55, 9.16], [0.39, 9.47, 9.45], [4.27, 9.88, 4.47], [9.02, 1.01, 5.74], [7.55, 5.79, 10.03], [1.4, 0.05, 11.05], [8.44, 9.96, 10.35], [4.52, 6.88, 5.33], [9.59, 3.71, 2.08], [9.65, 5.18, 6.3], [2.49, 1.12, 5.28], [3.89, 7.25, 10.29], [7.01, 6.05, 5.72], [3.84, 10.84, 1.47], [6.62, 10.76, 3.11], [3.23, 4.36, 10.05], [8.4, 5.65, 3.39], [4.93, 4.0, 6.3], [3.01, 2.73, 7.58], [7.53, 10.22, 7.14], [10.07, 10.26, 3.71], [0.08, 4.67, 3.87], [9.79, 7.58, 10.3], [1.22, 6.47, 10.46], [0.46, 4.7, 8.39], [9.15, 3.3, 8.69], [8.7, 0.41, 1.47], [5.45, 4.71, 3.56], [10.17, 0.48, 8.54], [6.03, 8.94, 9.09], [1.98, 8.48, 1.06], [2.37, 2.28, 0.89], [10.2, 9.79, 6.47]]}}, "density": {"method": "The volume that VASP's r²SCAN gave after the learned potential's quench.", "known_error": "Against 31 measured amorphous metals it was 3% high on average, and its root-mean-square error in a change was 9%.", "g_per_cm3": 14.0}, "resistivity": {"method": "Calculated by the Kubo–Greenwood formula, in r²SCAN without spin, by our plane-wave PAW DFT code, at 500 eV on a shifted 3×3×3 mesh. The formula's delta function is broadened to a half-width of 0.1 eV at 1/e of its height. The conductivity is averaged over the axes. The structure is VASP's relaxed one, with no thermal motion, so the temperature enters only by the Fermi function. Spin–orbit coupling, localisation beyond the cell, and a real sample's impurities, voids and surfaces are left out.", "known_error": "It narrowly missed our bar on 93 measured amorphous metals with under 40% of Mn, Fe and Co. It was about 10% low on average, and the root-mean-square error of the logarithm was 26% (32% among films), against 53% for one constant. By a split made afterwards, the 71 that are based on transition metals give 21% against 28%, with 83% of clearly different pairs in the right order, where our bar is 85%. All ten that measure over 300 µΩ cm came out at 0.4 to 0.7 of that. Only one of the 93 held nitrogen, and none was a boride or phosphide of an early transition metal.", "at_300_k_microohm_cm": 173.0, "at_other_broadenings_microohm_cm": {"0.05 eV": 183.0, "0.2 eV": 173.0, "0.4 eV": 173.0}, "notes_on_the_results": {"cautions": ["Among the checked alloys that were calculated at 100 to 200 µΩ cm, one constant did as well as this method (22%), so a small difference from another such alloy may not be real."]}}, "density_of_states": {"method": "Our sums over the same levels, in r²SCAN without spin, by our plane-wave PAW DFT code, each broadened by exp(−x²/s²) with s = 0.15 eV, and counting both spins.", "known_error": "It wasn't checked against measurements. A measured Sommerfeld coefficient is larger than the bare one, by the electrons' coupling to vibrations and spins.", "at_the_fermi_level_per_ev_and_atom": 0.51}, "run_times": ["r²SCAN ground state and Kubo–Greenwood sums in our DFT code (100 atoms): 221 s on 16 vCPUs (AMD EPYC)."]}